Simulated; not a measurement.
{"formula": "CaTh(PO4)2", "space_group": "P-1", "property": "orbital make-up of the electronic states", "method": {"name": "r²SCAN, with Löwdin's projections of the states", "program": "our DFT code", "known_error": "In our tests on 61 crystals, our DFT code and VASP agreed within 0.05 eV on a centre and 1 point on a share nine times in ten, but another choice of orbitals often changes a share by 10 to 60% of itself, and typically moves a centre by 0.1 eV, or by 0.3 for an early metal's d and 0.7 for a metal's p."}, "notes": ["Our DFT code projects the states on free atoms' orbitals, made orthogonal by Löwdin's method, and our own script averages over energy, so counts and shares are approximate.", "A shell's centre is the mean energy of the middle 80% of its filled states, over all its element's atoms, and its marks are the means around their 10% and 90% points. Its count includes its share of the bonds, so a formally empty shell has one too.", "What a shell has below the lowest energy that is counted, as in the 2s bands of N, O and F, is left out, so its count can be short.", "Energies are from the valence-band top, and states are counted down to −12 eV. A shell may have gaps between its marks, so its centre is a mean and needn't be a level. Weight in a distant band can pull a mark far out, and the centre too.", "The shares of the highest filled and the lowest empty state are means over any states that are degenerate with them. Those within 0.3 eV can differ, since a flatter band nearby can outweigh that state.", "In reality the 5f states of Th are much changed by spin–orbit coupling and by correlation, which are left out, so their figures are only a rough guide.", "The rest of the states lies in shells that aren't named, such as most elements' outer s, or in no orbital, as between the atoms. Most metals' empty p shells aren't projected on, so their neighbours' counts and shares take in part of that weight.", "The empty d shell of Ca is projected on for the shares, and not for the counts.", "The d shells of Ca and Th are wide enough to take in part of the neighbours' states, so their weight in the filled states can be too high.", "The f shell of Th is empty in the free atom, so its count is mixed in from other states, and its weight in the filled states depends much on the projection.", "r²SCAN puts the empty f levels of Th too low, so their share of the lowest empty states can be too high.", "These states are calculated without spin–orbit coupling, which would split Th 5f and Th 6d.", "The remaining notes are on the crystal's structure and ground state.", "The gap in r²SCAN is typically 20 to 30% too narrow, by our tests."], "structure": {"cell": {"a": 6.39, "b": 6.667, "c": 6.939, "alpha": 88.6, "beta": 88.4, "gamma": 76.78}, "sites": [["Ca", "2i", 0.0848, 0.2137, 0.1506], ["Th", "2i", 0.3829, 0.2741, 0.6713], ["P", "2i", 0.12, 0.6978, 0.3388], ["P", "2i", 0.3919, 0.8014, 0.8305], ["O", "2i", 0.0047, 0.6126, 0.1777], ["O", "2i", 0.0556, 0.2392, 0.5035], ["O", "2i", 0.2066, 0.9863, 0.8761], ["O", "2i", 0.2292, 0.8706, 0.2724], ["O", "2i", 0.293, 0.6177, 0.7974], ["O", "2i", 0.3151, 0.5321, 0.4102], ["O", "2i", 0.4344, 0.2487, 0.0162], ["O", "2i", 0.4992, 0.127, 0.354]], "relaxed_in": "r²SCAN", "starting_structure": "a calculated one from the Alexandria database"}, "values": {"filled_shells": {"Th 6d": {"electrons_per_atom": 1.3, "centre_eV": -3.74, "lower_mark_eV": -6.4, "upper_mark_eV": -1.2}, "Th 5f": {"electrons_per_atom": 0.5, "centre_eV": -2.39, "lower_mark_eV": -5.5, "upper_mark_eV": -0.6}, "P 3p": {"electrons_per_atom": 1.0, "centre_eV": -4.9, "lower_mark_eV": -5.6, "upper_mark_eV": -3.1}, "O 2p": {"electrons_per_atom": 5.0, "centre_eV": -2.56, "lower_mark_eV": -5.7, "upper_mark_eV": -0.5}}, "shares_within_0.3_eV_of_the_valence_band_top_percent": {"O 2p": 97, "Th 5f": 1, "Ca 3d": 1, "the rest": 1}, "shares_within_0.3_eV_of_the_conduction_band_bottom_percent": {"Th 5f": 93, "Th 6d": 2, "O 2p": 2, "the rest": 1}, "shares_of_the_highest_filled_state_percent": {"O 2p": 97, "Ca 3d": 1, "the rest": 1}, "shares_of_the_lowest_empty_state_percent": {"Th 5f": 88, "Th 6d": 6, "Ca 3d": 2, "O 2p": 1, "P 3p": 1, "the rest": 2}}, "ground_state": {"method": "r²SCAN", "program": "our DFT code", "energy_above_hull_meV_per_atom": 0, "magnetic_order": "none"}, "run_times": {"this_property": ["Our DFT code, r²SCAN single point with density of states, 2 runs (24 atoms, 4×4×4 k-mesh, 648-point k-mesh for the density of states): 63 s to 3.0 min each on 16 vCPUs.", "Of these, the runs added for the analysis of the shells (methods run: r²SCAN) used 47 vCPU-minutes.", "Of these, the runs added for the analysis of the band edges (methods run: r²SCAN) used 17 vCPU-minutes.", "A calculation may also rest on runs that weren't added for it."]}}